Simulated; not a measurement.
{"formula": "Y2ScZrSb2", "space_group": "Immm", "property": "orbital make-up of the electronic states", "method": {"name": "r²SCAN+rVV10, with Löwdin's projections of the states", "program": "our DFT code", "known_error": "In our tests on 61 crystals, our DFT code and VASP agreed within 0.05 eV on a centre and 1 point on a share nine times in ten, but another choice of orbitals often changes a share by 10 to 60% of itself, and typically moves a centre by 0.1 eV, or by 0.3 for an early metal's d and 0.7 for a metal's p."}, "notes": ["Our DFT code projects the states on free atoms' orbitals, made orthogonal by Löwdin's method, and our own script averages over energy, so counts and shares are approximate.", "A shell's centre is the mean energy of the middle 80% of its filled states, over all its element's atoms, and its marks are the means around their 10% and 90% points. Its count includes its share of the bonds, so a formally empty shell has one too.", "Energies are from the Fermi level, and states are counted down to −17 eV. A shell may have gaps between its marks, so its centre is a mean and needn't be a level. Weight in a distant band can pull a mark far out, and the centre too.", "Densities of states are of both spins, and are converged to about 5%, except beside narrow peaks and in dips. Those at the Fermi level are averaged over about 0.1 eV, so beside a steep edge they take in its tail.", "The rest of the states lies in shells that aren't named, such as most elements' outer s, or in no orbital, as between the atoms. Most metals' empty p shells aren't projected on, so their neighbours' counts and shares take in part of that weight.", "The d shells of Y and Sc are wide enough to take in part of the neighbours' states, so their weight in the filled states and at the Fermi level can be too high.", "These states are calculated without spin–orbit coupling, which would split Sb 5p.", "The remaining notes are on the crystal's structure and ground state.", "r²SCAN+rVV10 can give a metal moments that are too large, or that the real one lacks, and can choose the wrong order."], "values": {"filled_shells": {"Y 4d": {"electrons_per_atom": 2.2, "centre_eV": -1.84, "lower_mark_eV": null, "upper_mark_eV": -0.1}, "Sc 3d": {"electrons_per_atom": 1.9, "centre_eV": -1.53, "lower_mark_eV": -4.6, "upper_mark_eV": -0.2}, "Zr 4d": {"electrons_per_atom": 3.2, "centre_eV": -1.53, "lower_mark_eV": -4.4, "upper_mark_eV": -0.3}, "Sb 5s": {"electrons_per_atom": 1.5, "centre_eV": -9.97, "lower_mark_eV": -10.4, "upper_mark_eV": -8.9}, "Sb 5p": {"electrons_per_atom": 3.8, "centre_eV": -3.25, "lower_mark_eV": -4.5, "upper_mark_eV": -2.1}}, "states_at_the_fermi_level_per_eV_per_atom": 0.76, "mean_states_per_eV_per_atom_in_ranges_from_the_fermi_level": {"−1.5 to 0 eV": 0.7, "−0.3 to 0 eV": 0.95, "0 to 0.3 eV": 0.53, "0 to 1.5 eV": 0.64}, "shares_at_the_fermi_level_percent": {"Y 4d": 53, "Sc 3d": 21, "Zr 4d": 15, "Sb 5p": 3, "the rest": 8}, "states_at_the_fermi_level_per_eV_per_atom_of_its_element": {"Y 4d": 1.21, "Sc 3d": 0.96, "Zr 4d": 0.68, "Sb 5s": 0.006, "Sb 5p": 0.06}}, "structure": {"cell": {"a": 4.296, "b": 4.339, "c": 16.403}, "sites": [["Y", "4i", 0, 0, 0.324], ["Sc", "2b", 0, 0.5, 0.5], ["Zr", "2d", 0.5, 0, 0.5], ["Sb", "4i", 0, 0, 0.1324]], "relaxed_in": "r²SCAN+rVV10", "starting_structure": "a calculated one from the Open Quantum Materials Database"}, "ground_state": {"method": "r²SCAN+rVV10", "program": "our DFT code", "energy_above_hull_meV_per_atom": 27, "magnetic_order": "antiferromagnetic"}, "notes_on_the_results": {"notes": ["Part of Y 4d lies far down, among the s bands, which pull its lower mark down to −6.4 eV, so that isn't given as a value.", "Within 1.5 eV of the Fermi level the density of states, per eV and atom and averaged over about 0.1 eV, is highest (0.99) at −0.50 eV. It stays above half of that from −0.88 to +0.18 eV. Within 1.5 eV of the Fermi level it is lowest (0.35) at −1.35 eV."]}, "run_times": {"this_property": ["Our DFT code, r²SCAN+rVV10 single point with density of states, 2 runs (12 atoms, 6×6×6 k-mesh, 1,584-point k-mesh for the density of states, spin-polarised): 1.9 to 2.6 min each on 16 vCPUs (AMD EPYC)."]}}